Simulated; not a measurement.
{"formula": "C17H23NO4", "space_group": "P1", "property": "band gap", "method": {"name": "HSE06, without phonons or spin–orbit coupling, but for the values that name the coupling", "program": "dft", "known_error": "In our tests on crystals of molecules or rare-gas atoms, HSE06's gap was 2 to 4.6 eV narrower than our G₀W₀'s and 3.8 narrower than one measured band gap, though 0.3 above one edge of absorption."}, "notes": ["Coordinates of k are in the reciprocal axes of the conventional cell."], "values": {"band_gap_eV": 5.18, "gap_type": "indirect", "valence_top_at": "zone-boundary point k = (0.5, −0.5, 0.5)", "conduction_bottom_at": "zone-boundary point k = (0.5, 0, −0.5)", "least_direct_gap_eV": 5.3, "least_direct_gap_at": "zone-boundary point k = (0.5, 0, 0)", "band_gap_with_spin_orbit_eV": 5.18}, "structure": {"cell": {"a": 5.377, "b": 5.881, "c": 12.021, "alpha": 95.64, "beta": 92.76, "gamma": 108.74}, "sites": [["C", "1a", 0, 0, 0], ["C", "1a", -0.0053, 0.7112, 0.8389], ["C", "1a", 0.0234, 0.8265, 0.0817], ["C", "1a", 0.0419, 0.5415, 0.9185], ["C", "1a", 0.1045, 0.9471, 0.6846], ["C", "1a", 0.1767, 0.6692, 0.0325], ["C", "1a", 0.1958, 0.1434, 0.5162], ["C", "1a", 0.2292, 0.844, 0.7754], ["C", "1a", 0.3296, 0.3598, 0.3494], ["C", "1a", 0.342, 0.1753, 0.4121], ["C", "1a", 0.482, 0.4133, 0.2594], ["C", "1a", 0.5015, 0.0391, 0.3795], ["C", "1a", 0.646, 0.2807, 0.2291], ["C", "1a", 0.6527, 0.0915, 0.2886], ["C", "1a", 0.8038, 0.5694, 0.7369], ["C", "1a", 0.8316, 0.7495, 0.6503], ["C", "1a", 0.8669, 0.6507, 0.5324], ["H", "1a", -0.0169, 0.1005, 0.494], ["H", "1a", 0.0902, 0.1224, 0.7164], ["H", "1a", 0.1208, 0.93, 0.1616], ["H", "1a", 0.1553, 0.438, 0.8774], ["H", "1a", 0.1948, 0.1268, 0.9896], ["H", "1a", 0.1857, 0.5349, 0.0878], ["H", "1a", 0.2079, 0.4685, 0.3743], ["H", "1a", 0.2599, 0.3166, 0.5702], ["H", "1a", 0.2989, 0.7045, 0.7342], ["H", "1a", 0.3801, 0.7815, 0.0243], ["H", "1a", 0.477, 0.5631, 0.2147], ["H", "1a", 0.5091, 0.8936, 0.4265], ["H", "1a", 0.5217, 0.312, 0.79], ["H", "1a", 0.5869, 0.9554, 0.8522], ["H", "1a", 0.6691, 0.823, 0.6511], ["H", "1a", 0.7688, 0.3263, 0.1603], ["H", "1a", 0.7801, -0.013, 0.2661], ["H", "1a", 0.7706, 0.7173, 0.4669], ["H", "1a", 0.8004, 0.4537, 0.5173], ["H", "1a", 0.8253, 0.7124, 0.0971], ["H", "1a", 0.881, 0.426, 0.704], ["H", "1a", 0.8485, 0.4138, 0.9313], ["H", "1a", 0.8737, 0.1026, 0.0288], ["O", "1a", 0.1481, 0.7299, 0.5249], ["O", "1a", 0.446, 0.0241, 0.839], ["O", "1a", 0.5411, 0.4661, 0.7608], ["O", "1a", 0.8753, 0.8758, 0.8924], ["N", "1a", 0.2525, 0.971, 0.5848]], "relaxed_in": "r²SCAN+rVV10", "starting_structure": "a measured one from the Crystallography Open Database"}, "ground_state": {"method": "r²SCAN+rVV10", "program": "dft", "energy_above_hull_meV_per_atom": 204, "band_gap_eV": 4.14, "magnetic_order": "none"}, "notes_on_the_results": {"notes": ["Spin–orbit coupling doesn't change the gap in r²SCAN on this structure, and so is taken not to change HSE06's.", "The remaining notes are on the crystal's structure and ground state.", "Its volume ends 8% smaller than in the measured structure from which it began. The calculation leaves out thermal and zero-point expansion."]}, "run_times": {"this_property": ["HSE06 single point with band energies (45 atoms, 18 k-points, bands at 7 k-points): 25 s on 16 vCPUs (AMD EPYC).", "r²SCAN single point, 2 runs (45 atoms): 8 s (32 k-points) and 17 s (120 k-points) on 16 vCPUs (AMD EPYC).", "r²SCAN single point with band energies, 2 runs (45 atoms, 32 k-points): 19 s (bands at 73 k-points) and 25 s (bands at 133 k-points) on 16 vCPUs (AMD EPYC).", "r²SCAN+SOC single point with band energies (45 atoms, 32 k-points, with a search for the band edges over many further k-points): 48 s on 16 vCPUs (AMD EPYC).", "Together these used 38 vCPU-minutes.", "Of these, the runs added for a study of the band edges with spin–orbit coupling (methods run: r²SCAN, r²SCAN+SOC) used 31 vCPU-minutes.", "A calculation may also rest on runs that weren't added for it."]}}